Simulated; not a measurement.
{"formula": "Ba3Hf2ZrO9", "space_group": "P-3m1", "property": "refractive index and optical absorption", "method": {"name": "r²SCAN by independent particles, moved to HSE06's gap, without excitons, local fields, phonons or spin–orbit coupling", "program": "dft", "known_error": "In our tests on 54 crystals with direct gaps over 1.2 eV, it missed the refractive index measured below the gap by 3% on average, while Abbe numbers were about a quarter too high, and absorption near the edge was often only half the measured."}, "notes": ["The remaining notes are on the crystal's structure and ground state.", "The gap in r²SCAN is typically 20 to 30% too narrow, by our tests."], "caution": "Some of these results are doubtful; see the notes after them.", "structure": {"cell": {"a": 5.92, "c": 7.251}, "sites": [["Ba", "1a", 0, 0, 0], ["Ba", "2d", "1/3", "2/3", 0.3336], ["Hf", "2d", "1/3", "2/3", 0.8344], ["Zr", "1b", 0, 0, 0.5], ["O", "3e", 0.5, 0, 0], ["O", "6i", 0.1674, 0.8326, 0.6676]], "relaxed_in": "r²SCAN", "starting_structure": "a calculated one from the Alexandria database"}, "values": {"refractive_index_at_long_wavelengths": 2.02, "electronic_permittivity": 4.08, "refractive_index_at_589_nm": 2.06, "birefringence_at_long_wavelengths": 0.0, "birefringence_at_589_nm": 0.0, "abbe_number": 40, "onset_of_direct_absorption_at_1_per_μm_eV": 5.23, "onset_above_band_gap_eV": 0.24, "onset_of_direct_absorption_at_10_per_μm_eV": 5.85, "direct_absorption_at_589_nm_per_μm": 0, "efficiency_of_an_ideal_solar_cell_0.5_μm_thick_by_direct_absorption_percent": 0.0}, "ground_state": {"method": "r²SCAN", "program": "dft", "energy_above_hull_meV_per_atom": 0, "magnetic_order": "none"}, "notes_on_the_results": {"notes": ["Every transition is moved up by 1.02 eV, which makes the least direct gap 5.19 eV, as in HSE06. The band gap in HSE06 is 4.99 eV, and without phonons nothing is absorbed between the two.", "The transition across r²SCAN's least direct gap, at Γ, is weak: its Kane energy 2|p|²/m is 0.85 eV, as a mean over polarisations (0.85 across c and 0.86 along c). Several states lie at each end, and the Kane energy is summed over those at one end. The first transition at that point whose mean Kane energy is 1 eV or more lies 0.83 eV higher.", "Up to 12 eV, the mean ε₂, smoothed, has peaks of 7.5 at 8.2 eV and 5.0 at 10.2 eV.", "Spin–orbit coupling, which is left out, narrows the least direct gap by 0.13 eV, and may move the onsets by as much.", "The onsets share the error of HSE06's gap. In our tests on crystals other than halides to which it gave 4 to 6 eV, HSE06 missed 14 measured band gaps by 0.4 eV on average, nearly always too narrow, and 28 edges of absorption by as much, either way."]}, "run_times": {"this_property": ["HSE06 single point with band energies (15 atoms, 36 k-points, bands at 2 k-points): 22 s on 16 vCPUs (AMD EPYC).", "r²SCAN single point with independent-particle optics, 2 runs (15 atoms, 100 k-points): 20 s (1 k-point for the optics, 57 empty bands) and 18 min (77 empty bands) on 4 vCPUs (AMD EPYC).", "Together these used 80 vCPU-minutes."]}}